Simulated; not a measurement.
{"material": "Ba₀.₅Pb₀.₅TiO₃/LaAl₀.₂₅Sc₀.₇₅O₃ on LaAl₀.₂₅Sc₀.₇₅O₃(001)", "family": "junctions of perovskite oxides", "design": {"substrate": "LaAl0.25Sc0.75O3", "face": "001", "first": "Ba0.5Pb0.5TiO3", "second": "LaAl0.25Sc0.75O3"}, "junction": "Ba₀.₅Pb₀.₅TiO₃/LaAl₀.₂₅Sc₀.₇₅O₃ on LaAl₀.₂₅Sc₀.₇₅O₃(001)", "structure": "perovskite", "substrate": "LaAl₀.₂₅Sc₀.₇₅O₃", "face": "(001)", "method": {"program": "dft", "version": "0.2.0 for most permittivities and relaxations of superlattices", "settings": "PAW at 520 eV. Each layer is relaxed in r²SCAN as a strained bulk crystal. Its band edges are those of a dielectric-dependent hybrid, which is PBE0 with its share of exact exchange set once to the inverse of the layer's electronic permittivity in r²SCAN. r²SCAN adds the shifts from a finer k-mesh and from spin–orbit coupling. The potentials at the atoms of an r²SCAN superlattice line up the two layers, whose middles are held while the interfaces relax, and the barriers are the mean of its two interfaces'."}, "check_against_measurements": {"summary": "The barrier for holes was compared with five measured junctions (Schafranek et al., 2011; Treske et al., 2015; Baniecki et al., 2017; Kim et al., 2019; Hoffmann et al., 2026), which are too few for a verdict. Two of the five are photoemission values that their authors think 0.3 and 0.4 eV too small, and two more junctions were left out since laboratories disagree. Its mean error was 0.58 eV in a value, more than the measured values' mean size of 0.34 eV, and 0.43 eV in a change between two junctions, which beats predicting no change (0.73 eV) only through one of the five. Two barriers calculated as 1.1 eV were measured as 0.16 and 0.30 eV, and one calculated as −0.54 eV as 0.15 eV. HSE06, which hadn't been chosen beforehand, did better on the same five, with 0.37 eV in a value and 0.16 eV in a change. The barrier for electrons did worse than predicting no change, with a mean error of 1.2 eV on six junctions, whose values were derived from valence offsets and gaps, or from tunnelling fits that their authors call underestimates (Kim et al., 2017 and 2019; Cho et al., 2021). Alloys and the gaps are unchecked.", "properties": {"barrier for holes": {"bar": "missed, with too few cases, an error in a change of 0.43 eV, against a bar of 0.35 and 0.73 for predicting no change, and an error in a value of 0.58 eV, against a bar of 0.17", "least_change_taken_as_resolved": "0.75 eV"}}, "failed": {"barrier for electrons": "an error in a change of 0.83 eV, against a bar of 0.13 and 0.27 for predicting no change"}}, "warnings": "An alloy is one small ordered cell, the interfaces are undoped, and the atoms don't vibrate. Whether a layer could be grown, or would relax its strain, separate or take another structure, is untested. Each bulk layer keeps a centre of inversion, so a ferroelectric is calculated unpolarised. The superlattice's free planes can polarise. In five junctions with a titanate, barring their moves in the plane changed the r²SCAN line-up by up to 0.05 eV. Relaxed in the DFT code's r²SCAN, eleven alloys' lattice constants lay from 0.1% below to 0.8% above the interpolated ones, so an alloy's strains can be out by that much. Two B cations in equal amounts are in rock-salt order, whose gap may be far from a random alloy's. The layers share an AO plane at one interface and a BO₂ plane at the other, and the barriers are the mean of the two. Those planes leave no charge even where the cations' valences differ, so any electron gas is left out.", "definitions": "The barrier for electrons is the second layer's conduction edge less the first's, and that for holes is the first's valence edge less the second's. Of the four methods, the last is the result, and the only one that the check against measurements speaks of. The substrate only sets the lattice in the plane. Strain is positive under tension, against a lattice that in an alloy is interpolated linearly between calculated ones.", "barriers_from_the_first_layer_into_the_second_eV": {"r²SCAN": {"electrons": 2.403, "holes": 0.269}, "HSE06": {"electrons": 2.63, "holes": 0.552}, "dielectric-dependent hybrid": {"electrons": 2.839, "holes": 0.833}, "that hybrid with spin–orbit coupling": {"electrons": 2.867, "holes": 0.835}}, "calculated_alignment": "straddling (type I)", "layers": [{"material": "Ba₀.₅Pb₀.₅TiO₃", "is_an_ordered_model_of_an_alloy": true, "strains_along_the_cell_vectors_in_the_plane_percent": [0.61, 0.61], "principal_strains_in_the_plane_percent": [0.61, 0.61], "strain_along_the_growth_percent": -0.44, "mean_bonds_A": {"Ti–O": 1.987}, "mean_B_O_B_angles_degrees": {"in the plane": 179.3, "across the plane": 180.0}, "electronic_permittivity_r2scan": 6.75, "share_of_exact_exchange": 0.148, "orbitals_of_the_edges_r2scan": {"valence": {"O 2p": 0.752, "Pb 6s": 0.247}, "conduction": {"Ti 3d": 0.998}}, "gap_eV": {"r²SCAN": 1.87, "HSE06": 2.678, "dielectric-dependent hybrid": 2.614, "that hybrid with spin–orbit coupling": 2.583}, "structure_before_relaxing_A": {"symbols": ["O", "O", "O", "O", "O", "O", "O", "O", "O", "O", "O", "O", "Ti", "Ti", "Ti", "Ti", "Ba", "Pb", "Ba", "Pb"], "cell": [[5.64, 0.0, 0.0], [0.0, 5.64, 0.0], [0.0, 0.0, 7.900286]], "positions": [[1.269, 1.551, -0.197484], [4.089, 1.269, 0.197484], [1.551, 4.371, -0.197484], [4.371, 4.089, 0.197484], [0.282033, 0.0, 1.975071], [2.537967, 2.82, 1.975071], [1.269, 1.551, 4.147627], [4.089, 1.269, 3.752659], [1.551, 4.371, 4.147627], [4.371, 4.089, 3.752659], [-0.282033, 0.0, 5.925214], [3.102033, 2.82, 5.925214], [0.0, 0.0, 0.0], [2.82, 2.82, 0.0], [0.0, 0.0, 3.950143], [2.82, 2.82, 3.950143], [2.82, 0.0, 1.975071], [0.0, 2.82, 1.975071], [2.82, 0.0, 5.925214], [0.0, 2.82, 5.925214]]}, "structure_after_relaxing_A": {"symbols": ["O", "O", "O", "O", "O", "O", "O", "O", "O", "O", "O", "O", "Ti", "Ti", "Ti", "Ti", "Ba", "Pb", "Ba", "Pb"], "cell": [[5.64, 0.0, 0.0], [0.0, 5.64, 0.0], [0.0, 0.0, 7.894235]], "positions": [[1.401894, 1.418105, 7.894092], [4.23809, 1.418092, 0.000196], [1.40191, 4.221908, 7.894039], [4.238106, 4.221895, 0.000143], [0.000216, -4.9e-05, 1.973559], [2.819698, 2.820036, 1.973559], [1.401894, 1.418105, 3.947261], [4.23809, 1.418092, 3.946922], [1.40191, 4.221908, 3.947313], [4.238106, 4.221895, 3.946974], [5.639784, 4.9e-05, 5.920676], [2.820302, 2.819964, 5.920676], [0.0, 0.0, 0.0], [2.82, 2.82, 0.0], [0.0, 0.0, 3.947118], [2.82, 2.82, 3.947118], [2.820007, 3e-06, 1.973559], [2.3e-05, 2.820004, 1.973559], [2.819993, -3e-06, 5.920676], [-2.3e-05, 2.819996, 5.920676]]}}, {"material": "LaAl₀.₂₅Sc₀.₇₅O₃", "is_an_ordered_model_of_an_alloy": true, "strains_along_the_cell_vectors_in_the_plane_percent": [0.0, 0.0], "principal_strains_in_the_plane_percent": [0.0, 0.0], "strain_along_the_growth_percent": 0.23, "mean_bonds_A": {"Al–O": 1.954, "Sc–O": 2.088}, "mean_B_O_B_angles_degrees": {"in the plane": 152.9, "across the plane": 152.3}, "electronic_permittivity_r2scan": 4.59, "share_of_exact_exchange": 0.218, "orbitals_of_the_edges_r2scan": {"valence": {"O 2p": 0.973, "La 5p": 0.009, "La 5d": 0.009}, "conduction": {"O 2p": 0.034, "Sc 3d": 0.549, "La 5d": 0.137, "La 4f": 0.278}}, "gap_eV": {"r²SCAN": 4.541, "HSE06": 5.86, "dielectric-dependent hybrid": 6.285, "that hybrid with spin–orbit coupling": 6.285}, "structure_before_relaxing_A": {"symbols": ["O", "O", "O", "O", "O", "O", "O", "O", "O", "O", "O", "O", "Al", "Sc", "Sc", "Sc", "La", "La", "La", "La"], "cell": [[5.64, 0.0, 0.0], [0.0, 5.64, 0.0], [0.0, 0.0, 7.977]], "positions": [[1.269, 1.551, -0.199404], [4.089, 1.269, 0.199404], [1.551, 4.371, -0.199404], [4.371, 4.089, 0.199404], [0.28203, 0.0, 1.99425], [2.53797, 2.82, 1.99425], [1.269, 1.551, 4.187904], [4.089, 1.269, 3.789096], [1.551, 4.371, 4.187904], [4.371, 4.089, 3.789096], [-0.28203, 0.0, 5.98275], [3.10203, 2.82, 5.98275], [0.0, 0.0, 0.0], [2.82, 2.82, 0.0], [0.0, 0.0, 3.9885], [2.82, 2.82, 3.9885], [2.82, 0.0, 1.99425], [0.0, 2.82, 1.99425], [2.82, 0.0, 5.98275], [0.0, 2.82, 5.98275]]}, "structure_after_relaxing_A": {"symbols": ["O", "O", "O", "O", "O", "O", "O", "O", "O", "O", "O", "O", "Al", "Sc", "Sc", "Sc", "La", "La", "La", "La"], "cell": [[5.64, 0.0, 0.0], [0.0, 5.64, 0.0], [0.018824, 0.005232, 7.995692]], "positions": [[1.213086, 1.517707, 7.656322], [4.145431, 1.196896, 0.34441], [1.513392, 4.448336, 7.651282], [4.445738, 4.127525, 0.33937], [0.472968, 0.108591, 1.899562], [2.336856, 2.951239, 1.987768], [1.129073, 1.701885, 4.362099], [3.953191, 1.118652, 3.612327], [1.705633, 4.526579, 4.383365], [4.529751, 3.943347, 3.633592], [5.185856, -0.103359, 6.096129], [3.321968, 2.693993, 6.007923], [0.0, 0.0, -0.0], [2.82, 2.82, -0.0], [0.009412, 0.002616, 3.997846], [2.829412, 2.822616, 3.997846], [2.864628, -0.172461, 1.95021], [-0.032105, 2.62513, 1.949117], [2.794196, 0.177693, 6.045481], [0.050929, 3.020101, 6.046574]]}}], "superlattice": {"thicknesses_A": {"Ba₀.₅Pb₀.₅TiO₃": 21.7, "LaAl₀.₂₅Sc₀.₇₅O₃": 26.0}, "atoms_held": [1, 3, 6, 8, 11, 14, 17, 20, 23, 26, 29, 31, 34, 36, 39, 42, 45, 48, 51, 53, 56, 59, 63, 66, 70, 73, 76, 79, 82, 85, 89, 92, 95, 98, 102, 105, 108, 111, 115, 118], "structure_before_relaxing_A": {"symbols": ["O", "O", "O", "O", "O", "O", "O", "O", "O", "O", "O", "O", "O", "O", "O", "O", "O", "O", "O", "O", "O", "O", "O", "O", "O", "O", "O", "O", "O", "O", "O", "O", "O", "Ti", "Ti", "Ti", "Ti", "Ti", "Ti", "Ti", "Ti", "Ti", "Ti", "Ti", "Ba", "Ba", "Ba", "Pb", "Pb", "Pb", "Ba", "Ba", "Pb", "Pb", "Pb", "O", "O", "O", "O", "O", "O", "O", "O", "O", "O", "O", "O", "O", "O", "O", "O", "O", "O", "O", "O", "O", "O", "O", "O", "O", "O", "O", "O", "O", "O", "O", "O", "O", "O", "O", "O", "O", "O", "O", "Al", "Al", "Al", "Sc", "Sc", "Sc", "Sc", "Sc", "Sc", "Sc", "Sc", "Sc", "Sc", "La", "La", "La", "La", "La", "La", "La", "La", "La", "La", "La", "La", "La"], "cell": [[5.64, 0.0, 0.0], [0.0, 5.64, 0.0], [0.061178, 0.017004, 47.695145]], "positions": [[1.463072, 1.435109, 47.695002], [1.401894, 1.418105, 7.894092], [1.401894, 1.418105, 15.788327], [4.23809, 1.418092, 7.894431], [4.23809, 1.418092, 15.788666], [1.463088, 4.238912, 47.694949], [1.40191, 4.221908, 7.894039], [1.40191, 4.221908, 15.788274], [4.238106, 4.221895, 7.894378], [4.238106, 4.221895, 15.788613], [5.640216, 5.639951, 1.973559], [5.640216, 5.639951, 9.867794], [5.640216, 5.639951, 17.762029], [2.819698, 2.820036, 1.973559], [2.819698, 2.820036, 9.867794], [2.819698, 2.820036, 17.762029], [1.401894, 1.418105, 3.947261], [1.401894, 1.418105, 11.841496], [1.401894, 1.418105, 19.735731], [4.23809, 1.418092, 3.946922], [4.23809, 1.418092, 11.841157], [4.23809, 1.418092, 19.735392], [1.40191, 4.221908, 3.947313], [1.40191, 4.221908, 11.841548], [1.40191, 4.221908, 19.735783], [4.238106, 4.221895, 3.946974], [4.238106, 4.221895, 11.841209], [4.238106, 4.221895, 19.735444], [5.639784, 5.640049, 5.920676], [5.639784, 5.640049, 13.814911], [2.820302, 2.819964, 5.920676], [2.820302, 2.819964, 13.814911], [2.820302, 2.819964, 21.709146], [-0.0, -0.0, -0.0], [5.64, 5.64, 7.894235], [5.64, 5.64, 15.78847], [2.82, 2.82, 7.894235], [2.82, 2.82, 15.78847], [5.64, 5.64, 3.947118], [5.64, 5.64, 11.841353], [5.64, 5.64, 19.735588], [2.82, 2.82, 3.947118], [2.82, 2.82, 11.841353], [2.82, 2.82, 19.735588], [2.820007, 5.640003, 1.973559], [2.820007, 5.640003, 9.867794], [2.820007, 5.640003, 17.762029], [5.640023, 2.820004, 1.973559], [5.640023, 2.820004, 9.867794], [5.640023, 2.820004, 17.762029], [2.819993, 5.639997, 5.920676], [2.819993, 5.639997, 13.814911], [5.639977, 2.819996, 5.920676], [5.639977, 2.819996, 13.814911], [5.639977, 2.819996, 21.709146], [1.198968, 1.513783, 23.3687], [1.217792, 1.519015, 31.364391], [1.236616, 1.524247, 39.360084], [4.150137, 1.198204, 24.05248], [4.168961, 1.203436, 32.048172], [4.187785, 1.208668, 40.043864], [4.145431, 1.196896, 0.34441], [1.499274, 4.444412, 23.363659], [1.518098, 4.449644, 31.359352], [1.536922, 4.454876, 39.355044], [4.450444, 4.128833, 24.047439], [4.469268, 4.134065, 32.043132], [4.488092, 4.139297, 40.038823], [4.445738, 4.127525, 0.33937], [0.477674, 0.109899, 25.607631], [0.496498, 0.115131, 33.603324], [0.515322, 0.120363, 41.599015], [2.341562, 2.952547, 25.695838], [2.360386, 2.957779, 33.69153], [2.37921, 2.963011, 41.687222], [1.133779, 1.703193, 28.070168], [1.152603, 1.708425, 36.06586], [1.171427, 1.713657, 44.061552], [3.957897, 1.11996, 27.320396], [3.976721, 1.125192, 35.316088], [3.995545, 1.130424, 43.31178], [1.710339, 4.527887, 28.091434], [1.729163, 4.533119, 36.087126], [1.747987, 4.538351, 44.082818], [4.534457, 3.944655, 27.341661], [4.553281, 3.949887, 35.337354], [4.572105, 3.955119, 43.333045], [5.171738, 5.532717, 21.808506], [5.190562, 5.537949, 29.804198], [5.209386, 5.543181, 37.79989], [5.22821, 5.548413, 45.795582], [3.326674, 2.695301, 29.715992], [3.345498, 2.700533, 37.711684], [3.364322, 2.705765, 45.707376], [5.644706, 5.641308, 23.708069], [5.66353, 5.64654, 31.703761], [5.682354, 5.651772, 39.699454], [2.824706, 2.821308, 23.708069], [2.84353, 2.82654, 31.703761], [2.862354, 2.831772, 39.699454], [2.82, 2.82, 0.0], [5.654118, 5.643924, 27.705915], [5.672942, 5.649156, 35.701608], [5.691766, 5.654388, 43.697299], [2.834118, 2.823924, 27.705915], [2.852942, 2.829156, 35.701608], [2.871766, 2.834388, 43.697299], [2.869334, 5.468847, 25.65828], [2.888158, 5.474079, 33.653972], [2.906982, 5.479311, 41.649664], [5.612601, 2.626438, 25.657186], [5.631425, 2.63167, 33.652878], [5.650249, 2.636902, 41.648571], [2.780078, 0.173769, 21.757858], [2.798902, 0.179001, 29.75355], [2.817726, 0.184233, 37.749242], [2.83655, 0.189465, 45.744934], [0.055635, 3.021409, 29.754643], [0.074459, 3.026641, 37.750335], [0.093283, 3.031873, 45.746028]]}, "structure_after_relaxing_A": {"symbols": ["O", "O", "O", "O", "O", "O", "O", "O", "O", "O", "O", "O", "O", "O", "O", "O", "O", "O", "O", "O", "O", "O", "O", "O", "O", "O", "O", "O", "O", "O", "O", "O", "O", "Ti", "Ti", "Ti", "Ti", "Ti", "Ti", "Ti", "Ti", "Ti", "Ti", "Ti", "Ba", "Ba", "Ba", "Pb", "Pb", "Pb", "Ba", "Ba", "Pb", "Pb", "Pb", "O", "O", "O", "O", "O", "O", "O", "O", "O", "O", "O", "O", "O", "O", "O", "O", "O", "O", "O", "O", "O", "O", "O", "O", "O", "O", "O", "O", "O", "O", "O", "O", "O", "O", "O", "O", "O", "O", "O", "Al", "Al", "Al", "Sc", "Sc", "Sc", "Sc", "Sc", "Sc", "Sc", "Sc", "Sc", "Sc", "La", "La", "La", "La", "La", "La", "La", "La", "La", "La", "La", "La", "La"], "cell": [[5.64, 0.0, 0.0], [0.0, 5.64, 0.0], [0.061178, 0.017004, 47.695145]], "positions": [[1.346782, 1.460166, 47.319877], [1.401894, 1.418105, 7.894092], [1.381248, 1.489198, 15.777935], [4.23809, 1.418092, 7.894431], [4.202606, 1.477656, 15.834824], [1.535934, 4.410468, 47.315933], [1.40191, 4.221908, 7.894039], [1.384856, 4.2723, 15.783282], [4.238106, 4.221895, 7.894378], [4.227354, 4.267049, 15.830561], [5.743305, 5.611145, 1.961614], [5.640216, 5.639951, 9.867794], [5.702383, 5.717545, 17.765477], [2.86527, 2.815275, 2.068338], [2.819698, 2.820036, 9.867794], [2.678694, 2.815374, 17.792347], [1.4501, 1.397429, 4.001812], [1.401894, 1.418105, 11.841496], [1.399524, 1.333189, 19.939215], [4.291317, 1.38253, 3.940888], [4.23809, 1.418092, 11.841157], [4.201701, 1.336446, 19.687401], [1.455249, 4.217012, 3.997982], [1.40191, 4.221908, 11.841548], [1.489795, 4.25891, 19.985265], [4.314997, 4.225969, 3.911046], [4.238106, 4.221895, 11.841209], [4.224621, 4.209427, 19.697403], [5.627012, 5.606355, 5.936408], [5.639784, 5.640049, 13.814911], [2.929611, 2.826907, 5.940569], [2.820302, 2.819964, 13.814911], [3.039576, 2.694576, 21.647082], [-0.066986, 0.049541, -0.030973], [5.64, 5.64, 7.894235], [5.649774, 5.519702, 15.828711], [2.82, 2.82, 7.894235], [2.82835, 2.742906, 15.798965], [5.567082, 5.692045, 3.949588], [5.64, 5.64, 11.841353], [5.608574, 5.734543, 19.86556], [2.646206, 2.82899, 3.964191], [2.82, 2.82, 11.841353], [2.897059, 2.92793, 19.774613], [2.778709, 5.655439, 1.978878], [2.820007, 5.640003, 9.867794], [2.814269, 5.626667, 17.790532], [5.381597, 2.953712, 2.074226], [5.640023, 2.820004, 9.867794], [5.722894, 2.656859, 17.706605], [2.796138, 5.647392, 5.939827], [2.819993, 5.639997, 13.814911], [5.487441, 2.885859, 5.974553], [5.639977, 2.819996, 13.814911], [5.766577, 2.950209, 21.816863], [1.299141, 1.435305, 23.468719], [1.217792, 1.519015, 31.364391], [1.236796, 1.521636, 39.344228], [4.195285, 1.197682, 23.978142], [4.168961, 1.203436, 32.048172], [4.185668, 1.212954, 40.025844], [4.184219, 1.272267, 0.029778], [1.545787, 4.449943, 23.387959], [1.518098, 4.449644, 31.359352], [1.530797, 4.451863, 39.344442], [4.462977, 4.160971, 23.990928], [4.469268, 4.134065, 32.043132], [4.478293, 4.143209, 40.023308], [4.402317, 4.150544, 0.10012], [0.465368, 0.081259, 25.618241], [0.496498, 0.115131, 33.603324], [0.501468, 0.120039, 41.560692], [2.379108, 2.96879, 25.677773], [2.360386, 2.957779, 33.69153], [2.371499, 2.954946, 41.659691], [1.134723, 1.713198, 28.041319], [1.152603, 1.708425, 36.06586], [1.137846, 1.73146, 44.017236], [3.956553, 1.111262, 27.302688], [3.976721, 1.125192, 35.316088], [3.972898, 1.117769, 43.304773], [1.725573, 4.532783, 28.08503], [1.729163, 4.533119, 36.087126], [1.772244, 4.573577, 43.986346], [4.564593, 3.924038, 27.339663], [4.553281, 3.949887, 35.337354], [4.57486, 3.939521, 43.308679], [5.339346, 5.608108, 21.749205], [5.194433, 5.539807, 29.79966], [5.209386, 5.543181, 37.79989], [5.269823, 5.537384, 45.686975], [3.328951, 2.691929, 29.710396], [3.345498, 2.700533, 37.711684], [3.298696, 2.745012, 45.661872], [5.699701, 5.630418, 23.725938], [5.66353, 5.64654, 31.703761], [5.676342, 5.653921, 39.679666], [2.855668, 2.810053, 23.689942], [2.84353, 2.82654, 31.703761], [2.859269, 2.83072, 39.684989], [2.790913, 2.861398, -0.019735], [5.657887, 5.642697, 27.699436], [5.672942, 5.649156, 35.701608], [5.697531, 5.646206, 43.622785], [2.850047, 2.827876, 27.695989], [2.852942, 2.829156, 35.701608], [2.85045, 2.835662, 43.662872], [2.872152, 5.485623, 25.621709], [2.888158, 5.474079, 33.653972], [2.898343, 5.47614, 41.625923], [5.643635, 2.638203, 25.635108], [5.631425, 2.63167, 33.652878], [5.64509, 2.640821, 41.624039], [2.808986, 0.128431, 21.747327], [2.802083, 0.17948, 29.750313], [2.817726, 0.184233, 37.749242], [2.844661, 0.179902, 45.678848], [0.062352, 3.021198, 29.7438], [0.074459, 3.026641, 37.750335], [0.038015, 2.995727, 45.733152]]}}, "run_times": ["r²SCAN relaxation of a strained layer in the DFT code, 4 runs (20 atoms): 50 to 97 s each on 16 vCPUs (AMD EPYC, Intel Xeon).", "r²SCAN bands and permittivity of a strained layer in the DFT code, 2 runs (20 atoms): 104 to 208 s each on 16 vCPUs (Intel Xeon).", "r²SCAN, HSE06, dielectric-dependent hybrid and spin–orbit levels of a strained layer in the DFT code, 2 runs (20 atoms): 116 to 222 s each on 16 vCPUs (AMD EPYC).", "r²SCAN relaxation of the superlattice (120 atoms): 513 s on 16 vCPUs (Intel Xeon)."]}